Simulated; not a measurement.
{"formula": "KLi2TlF6", "space_group": "R3", "property": "spin–orbit splittings at the band edges", "method": {"name": "r²SCAN with spin–orbit coupling", "program": "dft", "known_error": "In our tests on 11 semiconductors with no atom heavier than tellurium, r²SCAN's split-off energies were typically 5% under the measured ones (in Carrier and Wei, arXiv:cond-mat/0403409), while its gaps are usually too narrow, and its spin splittings have had only one test against measurement (Sakano et al., arXiv:1205.3005)."}, "notes": ["The bands, and so the gap, were made self-consistent with spin–orbit coupling, with no atom moved.", "Coordinates of k are in the reciprocal axes of the conventional cell.", "The remaining notes are on the crystal's structure and ground state.", "The gap of a halide in r²SCAN is typically 25 to 35% too narrow, by our tests."], "values": {"r²SCAN_gap_without_the_coupling_eV": 3.59, "r²SCAN_gap_with_the_coupling_eV": 3.58, "valence_top_at": "near k = (0, 0, 0.5)", "conduction_bottom_at": "Γ", "valence_spin_splitting_meV": 3, "conduction_spin_splitting_meV": 0, "conduction_spin_splitting_coefficient_α_eV_Å": "under 0.05"}, "structure": {"cell": {"a": 5.519, "c": 14.406}, "sites": [["K", "3a", 0, 0, 0], ["Li", "3a", 0, 0, 0.2409], ["Li", "3a", 0, 0, 0.7369], ["Tl", "3a", 0, 0, 0.5269], ["F", "9b", 0.0106, 0.3735, 0.4759], ["F", "9b", 0.1253, 0.7803, 0.3029]], "relaxed_in": "r²SCAN", "starting_structure": "a calculated one from the Alexandria database"}, "ground_state": {"method": "r²SCAN", "program": "dft", "energy_above_hull_meV_per_atom": 54, "magnetic_order": "none"}, "notes_on_the_results": {"notes": ["Without the coupling, neither edge is a threefold level that lies clear of the other bands, so no split-off energy is given.", "Spins at the valence edge: the band's two branches lie 3.3 meV apart. The edge is a valley away from the k-points at which time reversal makes them meet, so it has no linear coefficient. Of such points the band comes nearest to the edge at Γ, 22 meV lower, near which its branches part by 2αk, with α of 0.16 eV Å along [0 0 1] and next to nothing across it.", "Spins at the conduction edge: the band's two branches lie within 1 meV of each other. Near Γ they have no splitting that is linear in k, or one with a coefficient under 0.05 eV Å. The fit gives about 0.048, which is too small to be resolved here."]}, "run_times": {"this_property": ["r²SCAN+SOC single point with band energies (10 atoms, 4×4×4 k-mesh, with a search for the band edges over many further k-points): 11 s on 16 vCPUs (Intel Xeon)."]}}